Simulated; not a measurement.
{"formula": "CaWON2", "space_group": "P1", "property": "Seebeck coefficient against doping and temperature", "of": {"carriers": "electrons"}, "method": {"name": "Boltzmann equation at a constant relaxation time, on r²SCAN's bands with spin–orbit coupling", "program": "The DFT code and BoltzTraP2 26.3.1", "known_error": "In our only tests with gaps over 1 eV in r²SCAN, on three oxides and TiCoSb, whose gaps reach 2.2 eV, it fell short of all 14 measured coefficients, typically by a third. Our checks add no k-points between the lines that a note describes, so a value can occasionally be off by several times what they show, above all where many bands cross near an edge, as in a supercell."}, "notes": ["Each mass is that of one parabolic band with as many electrons and the same conductivity or Seebeck coefficient. Those are of the electrons alone, and count the undoped crystal's own among them.", "While one sign of carrier conducts, the coefficient depends on how the relaxation time changes with energy, and not on its length. The second set of values has scattering in proportion to the density of states, which in doped crystals missed measurements by more, nearly always falling short, and sometimes had the wrong sign.", "The highest power factor is sought among the dopings of 10¹⁷ to 10²¹ per cm³ that give the coefficient the carriers' own sign, and leave the Fermi level within 0.5 eV of the gap.", "Doping only moves the Fermi level in the static crystal's bands, which is crude at 10²¹ per cm³. Phonon drag and polarons are left out, and whether the crystal can be so doped or so heated isn't calculated."], "caution": "Some of these results are doubtful; see the notes after them.", "structure": {"cell": {"a": 5.516, "b": 5.533, "c": 9.632, "alpha": 74.29, "beta": 73.61, "gamma": 60.7}, "sites": [["Ca", "1a", 0, 0, 0], ["Ca", "1a", 0.2383, 0.2488, 0.2526], ["Ca", "1a", 0.4919, 0.49, 0.4991], ["Ca", "1a", 0.7449, 0.7788, 0.7348], ["W", "1a", 0.0939, 0.1504, 0.6344], ["W", "1a", 0.3542, 0.3984, 0.8727], ["W", "1a", 0.6291, 0.6328, 0.1173], ["W", "1a", 0.8778, 0.8561, 0.3672], ["O", "1a", 0.0791, 0.9032, 0.5303], ["O", "1a", 0.5181, 0.0271, 0.5312], ["O", "1a", 0.5618, 0.3766, 0.0441], ["O", "1a", 0.7846, 0.2494, 0.3019], ["N", "1a", 0.0203, 0.4843, 0.0339], ["N", "1a", 0.2112, 0.3155, 0.7521], ["N", "1a", 0.232, 0.717, 0.255], ["N", "1a", 0.2987, 0.7505, 0.7863], ["N", "1a", 0.487, 0.9447, 0.992], ["N", "1a", 0.6839, 0.8099, 0.2595], ["N", "1a", 0.7647, 0.2073, 0.7671], ["N", "1a", 0.9605, 0.4802, 0.502]], "relaxed_in": "r²SCAN", "starting_structure": "a calculated one from the Open Quantum Materials Database"}, "values": {"net_doping_per_cm3": [1e+18, 1e+19, 1e+20, 1e+21], "seebeck_coefficient_microvolt_per_K": {"300 K": [-530, -335, -163, -46], "600 K": [-638, -440, -249, -81], "900 K": [-552, -487, -293, -109]}, "seebeck_coefficient_with_scattering_by_density_of_states_microvolt_per_K": {"300 K": [-461, -266, -93, -33], "600 K": [-564, -367, -182, -65], "900 K": [-537, -430, -240, -86]}, "seebeck_coefficient_by_axis_microvolt_per_K": {"best conducting": {"300 K": [-540, -344, -172, -53], "600 K": [-650, -452, -260, -89], "900 K": [-644, -498, -302, -114]}, "second": {"300 K": [-517, -322, -150, -28], "600 K": [-617, -419, -228, -54], "900 K": [-505, -462, -268, -81]}, "third": {"300 K": [-513, -317, -136, -41], "600 K": [-612, -416, -226, -121], "900 K": [201, -487, -324, -208]}}, "conductivity_over_relaxation_time_1e18_per_ohm_m_s": {"300 K": [0.036, 0.36, 3.4, 27], "600 K": [0.031, 0.31, 3.0, 24], "900 K": [0.034, 0.27, 2.7, 22]}, "conductivity_over_relaxation_time_by_axis_1e18_per_ohm_m_s": {"best conducting": {"300 K": [0.063, 0.63, 6.3, 57], "600 K": [0.061, 0.61, 6.0, 54], "900 K": [0.065, 0.56, 5.6, 50]}, "second": {"300 K": [0.04, 0.39, 3.6, 21], "600 K": [0.03, 0.3, 2.8, 18], "900 K": [0.03, 0.24, 2.3, 16]}, "third": {"300 K": [0.0037, 0.037, 0.32, 1.4], "600 K": [0.0027, 0.027, 0.24, 1.6], "900 K": [0.006, 0.023, 0.22, 2.0]}}, "undoped_seebeck_coefficient_microvolt_per_K": {"600 K": -124, "900 K": -85}, "undoped_seebeck_coefficient_with_scattering_by_density_of_states_microvolt_per_K": {"600 K": -340, "900 K": -204}, "undoped_seebeck_coefficient_by_axis_microvolt_per_K": {"best conducting": {"600 K": -202, "900 K": -197}, "second": {"600 K": -675, "900 K": -401}, "third": {"600 K": 890, "900 K": 642}}, "undoped_conductivity_over_relaxation_time_1e18_per_ohm_m_s": {"600 K": 0.00035, "900 K": 0.018}, "undoped_conductivity_over_relaxation_time_by_axis_1e18_per_ohm_m_s": {"best conducting": {"600 K": 0.00054, "900 K": 0.029}, "second": {"600 K": 0.00031, "900 K": 0.015}, "third": {"600 K": 0.00021, "900 K": 0.011}}, "undoped_carriers_of_each_sign_per_cm3": {"600 K": 6300000000000000.0, "900 K": 3.7e+17}, "fermi_level_above_the_conduction_band_bottom_eV": {"300 K": [-0.09, -0.03, 0.05, 0.21], "600 K": [-0.25, -0.13, 0.0, 0.2], "900 K": [-0.42, -0.25, -0.06, 0.18]}, "conductivity_mass_in_electron_masses": {"300 K": [0.79, 0.79, 0.83, 1.1], "600 K": [0.9, 0.91, 0.93, 1.2], "900 K": [1.0, 1.0, 1.0, 1.3]}, "seebeck_mass_in_electron_masses": {"300 K": [1.3, 1.3, 1.5, 1.5], "600 K": [1.5, 1.5, 1.6, 1.4], "900 K": [1.5, 1.5, 1.5, 1.3]}, "highest_power_factor_over_relaxation_time_1e10_W_per_m_K2_s": {"300 K": 10, "600 K": 24, "900 K": 33}, "doping_at_that_power_factor_per_cm3": {"300 K": 3e+20, "600 K": 3e+20, "900 K": 4e+20}, "seebeck_coefficient_at_that_power_factor_microvolt_per_K": {"300 K": -106, "600 K": -157, "900 K": -174}, "gap_of_these_bands_eV": 1.05}, "ground_state": {"method": "r²SCAN", "program": "dft", "energy_above_hull_meV_per_atom": 0, "magnetic_order": "none"}, "notes_on_the_results": {"notes": ["The undoped crystal's own electrons and holes change the coefficient by 10 μV/K or more up to 10¹⁸ per cm³ at 900 K, and the second set's often at heavier doping and lower temperature too. Those values hang on the gap, and on giving electrons and holes the same relaxation time. r²SCAN usually makes a gap too narrow. HSE06 gives these bands a gap of 1.62 eV.", "The bands have a gap of 1.05 eV, against a gap of 1.07 eV without spin–orbit coupling.", "Within 0.3 eV of their bottom, the conduction bands have minima at Γ (one valley).", "The sums count the calculated bands' states within 1.2 eV of the band edges, with BoltzTraP2's limit on the Fermi function's argument (fd._FD_XMAX) set to 60. For the second set, our script finds the mean squared velocity at each energy in bins of 0.005 meV, on up to eight randomly shifted k-meshes.", "BoltzTraP2 interpolated the bands from 1,977 k-points that symmetry leaves distinct, and misses further points near the edges by about 1 meV. The crystal's lattice planes lie up to 9.1 Å apart, so each k-point near a band edge was put on a line of 12 across the zone, at right angles to those planes. As a check, the sums were repeated with lines of half as many, and with a Fourier series that is smoother from one line to the next, each time with other random shifts. That changes the given tables of Seebeck coefficients and conductivities by 1% or less, with a coefficient's size taken as at least 86 μV/K and at most 500.", "The undoped values hang on the gap, and the coefficient above all on the assumption that electrons and holes have the same relaxation time. At 600 K they hold only for a perfect crystal, since a real one's defects can outnumber so few carriers. At 300 K so few carriers cross the gap that they aren't given.", "The values without an axis are for grains of all orientations side by side. In so low a symmetry the axes are the conductivity's principal ones, which are found anew at each doping and temperature. It can conduct under 5% as well along the third as it does at best, so the coefficient there is of little use, and a few carriers of the other sign can set it.", "The remaining notes are on the crystal's structure and ground state.", "At its size, the gap in r²SCAN is typically 20 to 40% too narrow, by our tests, and can be under half the real one."]}, "run_times": {"this_property": ["r²SCAN+SOC single point with band energies, 5 runs (20 atoms, 32 k-points): from 58 s (bands at 85 k-points) to 95 s (bands at 154 k-points) on 16 vCPUs (AMD EPYC), summing to 6.6 min.", "r²SCAN+SOC single point with band energies, 6 runs (20 atoms, 32 k-points): from 3.1 min (bands at 226 k-points) to 7.3 min (bands at 227 k-points) on 16 vCPUs (Intel Xeon), summing to 27 min.", "BoltzTraP2, band interpolation and Boltzmann transport, 3 runs (20 atoms, 18 bands): from 33 s to 58 s (both of those: 1,977 irreducible k-points) on 4 vCPUs (Intel Xeon), summing to 2.2 min.", "BoltzTraP2, band interpolation and search for valleys (20 atoms, 18 bands, 622 irreducible k-points): 6 s on 4 vCPUs (AMD EPYC).", "Together these used 9.1 vCPU-hours."]}}